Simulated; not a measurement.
{"formula": "V6CrAl", "space_group": "Amm2", "property": "electric field gradients and quadrupole couplings", "method": {"name": "r²SCAN", "program": "dft", "known_error": "In our tests on 74 crystals, none a known magnet or with a U, 83 quadrupole couplings lay typically 10% from the measured ones, but small ones can be far off, and in four salts with nearly degenerate d orbitals Fe's Mössbauer splittings were mostly 1.6 to 3 times too large."}, "notes": ["The gradients are for atoms at rest. Vzz is the tensor's principal value of largest size. A coupling is the size of eQVzz/h, for the isotope's tabulated quadrupole moment Q (Stone, IAEA, INDC(NDS)-0833, 2021). A site's number counts its element's sites in the structure's order.", "The gradients are those of the magnetic state, whose order, uneven filling of the orbitals or slight distortion can give a site a gradient or an asymmetry that the structure's symmetry forbids. Where it makes a site's atoms differ, the largest is given. An NQR line leaves out the hyperfine field of that order, which would split it.", "The remaining notes are on the crystal's structure and ground state.", "r²SCAN puts the magnetic metals Cr, Fe and Co too low in energy beside many of their compounds, so one that has been made can seem unstable, most of all where that element is among its competing phases."], "caution": "Some of these results are doubtful; see the notes after them.", "structure": {"cell": {"a": 4.149, "b": 5.977, "c": 8.527}, "sites": [["V", "2a", 0, 0, 0], ["V", "2b", 0.5, 0, 0.2568], ["V", "4d", 0, 0.2293, 0.2584], ["V", "4e", 0.5, 0.2438, 0.5065], ["Cr", "2a", 0, 0, 0.516], ["Al", "2b", 0.5, 0, 0.7593]], "relaxed_in": "r²SCAN", "starting_structure": "a calculated one from the Alexandria database"}, "values": {"sites": {"V1": {"Vzz_1e21_V_per_m2": -1.02, "asymmetry": 0.72, "isotope": "51V", "quadrupole_coupling_size_MHz": 1.29, "highest_NQR_line_MHz": 0.26}, "V2": {"Vzz_1e21_V_per_m2": 3.0, "asymmetry": 0.15, "isotope": "51V", "quadrupole_coupling_size_MHz": 3.77, "highest_NQR_line_MHz": 0.806}, "V3": {"Vzz_1e21_V_per_m2": -1.64, "asymmetry": 0.4, "isotope": "51V", "quadrupole_coupling_size_MHz": 2.06, "highest_NQR_line_MHz": 0.433}, "V4": {"Vzz_1e21_V_per_m2": 1.52, "asymmetry": 0.66, "isotope": "51V", "quadrupole_coupling_size_MHz": 1.91, "highest_NQR_line_MHz": 0.39}, "Cr": {"Vzz_1e21_V_per_m2": -1.78, "asymmetry": 0.2, "isotope": "53Cr", "quadrupole_coupling_size_MHz": 6.47, "highest_NQR_line_MHz": 3.25}, "Al": {"Vzz_1e21_V_per_m2": 0.46, "asymmetry": 0.91, "Vzz_axis": "along a", "isotope": "27Al", "quadrupole_coupling_size_MHz": 1.63, "highest_NQR_line_MHz": 0.437}}}, "ground_state": {"method": "r²SCAN", "program": "dft", "energy_above_hull_meV_per_atom": 76, "magnetic_order": "antiferromagnetic", "kind_of_order_is_decided_in_this_method": false}, "notes_on_the_results": {"notes": ["By Löwdin's projections, Al's p orbital along the axis of Vzz holds 0.94 electrons, and the two across it 0.96 each on average. These counts move charge from anions to cations, so they compare only between sites with like neighbours, and to about 0.03 electron. In our tests an imbalance of under 0.2 electron followed the gradient poorly.", "At V1, V2, V3, V4 and Cr, a coarser mesh of k-points may change the gradient by up to a quarter, or by 0.04 × 10²¹ V/m² where it is small.", "Where the asymmetry is near 1, Vzz's sign and axis say little.", "The remaining notes are on the crystal's structure and ground state.", "Another structure of this formula, one from Alexandria in space group Pm-3, lies 13 meV per atom below the crystal.", "The magnetic order is undecided, since the lowest states are too close to rank with confidence. DFT often gives a metal weak moments that the real one lacks, so this one's may not be real."]}, "run_times": {"this_property": ["r²SCAN single point with electric field gradients, 2 runs (16 atoms, spin-polarised): 2.2 min (420 k-points) and 5.3 min (880 k-points) on 16 vCPUs (AMD EPYC).", "r²SCAN single point (16 atoms, 432 k-points, spin-polarised): 3.4 min on 16 vCPUs (AMD EPYC).", "Together these used 2.9 vCPU-hours."]}}